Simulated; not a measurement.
{"material": "P4/mmm TiAl(110) on I4/mmm ZrH₂(101)", "family": "joints between two conductors", "design": {"substrate": "ZrH2", "film": "TiAl", "fit": 1}, "method": "One abrupt interface between two stoichiometric slabs in vacuum, at 0 K, with the film strained to the substrate. Indices are on the axes of each space group's standard setting. Each crystal was relaxed beforehand in r²SCAN+rVV10 in VASP. The learned potential PET-MAD ranked its faces and endings, and with D3 chose the arrangement, and but for magnetic metals and some other magnets set the film's thinning and inner displacements and each slab's far face, which DFT holds as they are. r²SCAN+rVV10 in our DFT code (PAW, 480 eV, dipole correction) relaxed up to 6 Å on each side of the interface, and the same atoms of each slab alone, for up to three pairs of endings. The values are those of the pair with the highest work of separation less the cost of its two cuts, which is the potential's less what the bare slabs gain in DFT.", "check_against_measurements": {"summary": "The works were compared with published values for 30 pairs. The 6 pairs of solid elements, whose values rest on estimated surface energies, were 0.27 J/m² off (root mean square), but the 24 of a metal on a carbide, nitride or boride, mostly measured as liquid drops and then raised by 28% (the median by which the solid metals' calculated surface energies exceed their liquids' measured surface tensions), were 1.3 J/m² too high on average, and their differences hardly beat predicting none (1.15 against 1.26 J/m²). The work functions of 41 faces, nearly all of elements, were 0.31 eV off, and 0.11 eV too low on average. Works between other compounds, and the distance, are unchecked. About a fifth of the library was added after this comparison: most of its magnets, ordered alloys and semimetals, every crystal of over 24 atoms, and those with Pr, Nd or a noble gas.", "properties": {"work of separation": {"bar": "missed, with an error in a change of 1.18 J/m², against a bar of 0.45 and 1.44 for predicting no change", "least_change_taken_as_resolved": "1.45 J/m²"}, "contact potential": {"bar": "missed, with an error in a change of 0.41 eV, against a bar of 0.30 and 0.82 for predicting no change", "least_change_taken_as_resolved": "0.45 eV"}}}, "warnings": ["Nothing tests how far the two crystals would react in time, or whether this interface could be grown. Other faces, endings or oxygen contents can give very different values."], "substrate": {"formula": "ZrH2", "space_group": "I4/mmm", "lattice_lengths_A": [3.508, 3.508, 4.443], "face": "(101)", "cells_in_the_ending": 1, "outer_planes_before_relaxing": "H, Zr at 0.7 Å, H at 1.4 Å, H at 2.8 Å", "on_the_relaxed_bare_face": "each element's outermost atom lies at a depth of 0.0 Å for H and 0.9 Å for Zr", "bare_work_function_eV": 3.81}, "film": {"formula": "TiAl", "space_group": "P4/mmm", "lattice_lengths_A": [2.806, 2.806, 4.061], "face": "(110)", "cells_in_the_ending": 1, "outer_planes_before_relaxing": "TiAl, TiAl at 2.0 Å", "on_the_relaxed_bare_face": "each element's outermost atom lies at a depth of 0.0 Å for Al and 0.0 Å for Ti", "note": "The lattice lengths are the unstrained crystal's, and the bare levels the strained film's.", "bare_work_function_eV": 4.15}, "fit": "3 cells of TiAl(110) on 5 of ZrH₂(101), with [1-1-1] along [10-1], in 49.6 Å² and 96 atoms; the film is strained by +3.4% and −0.7% in the plane and −1.3% along its normal", "values": {"work_of_separation_J_per_m2": 2.62, "shortest_distance_across_A": 1.89, "contact_potential_eV": 0.34}, "standard_errors": {}, "definitions": {"work_of_separation_J_per_m2": "The energy to part the interface into two relaxed slabs, with the film still strained.", "shortest_distance_across_A": "The shortest distance between an atom of the substrate and one of the film.", "contact_potential_eV": "The film's work function less the substrate's, on the bare faces that join."}, "search": ["the learned potential PET-MAD, with D3's dispersion, relaxed 32 placings, and has a work of separation of 2.85 J/m² for this one", "ZrH₂ ends, before relaxing and in one cell of its face, in H, Zr at 0.7 Å, H at 1.4 Å, H at 2.8 Å", "TiAl ends, before relaxing and in one cell of its face, in TiAl, TiAl at 2.0 Å", "TiAl's (110) is (100) on the fcc-like axes that are often used for it"], "other_endings": [], "bonding": "shortest distance across 1.89 Å (Ti–H, the film's atom first); contacts within 1.17 times their covalent radii and 0.7 Å of both atoms' shortest: Ti–H 6.0 per nm² at 1.89–1.99 Å, Al–Zr 2.0 per nm² at 2.88 Å", "structure": {"cell_A": [[-4.812, 2.982, 0.0], [-7.026, -5.964, 0.0], [0.0, 0.0, 34.56]], "symbols": "H Zr H H Zr H H Zr H H Zr H H Zr H H Zr H H Zr H H Zr H H Zr H H Zr H H Zr H H Zr H H Zr H H Zr H H Zr H H Zr H H Zr H H Zr H H Zr H H Zr H Ti Al Ti Al Ti Al Ti Al Ti Al Ti Al Ti Al Ti Al Ti Al Ti Al Ti Al Ti Al Ti Al Ti Al Ti Al Ti Al Ti Al Ti Al", "substrate_atoms": 60, "positions_from_the_learned_potential_A": [[-7.58, -1.49, 6.56], [-4.4, -3.47, 7.42], [-6.08, -2.43, 8.08], [-4.62, -3.33, 9.45], [-6.3, -2.29, 10.21], [-7.96, -1.26, 10.89], [-6.44, -2.19, 12.27], [-8.11, -1.17, 12.94], [-4.94, -3.12, 13.64], [-8.23, -1.12, 15.02], [-8.33, -3.07, 15.78], [-6.68, -2.06, 16.36], [-4.25, -1.49, 6.56], [-5.88, -0.49, 7.42], [-7.56, 0.55, 8.08], [-6.11, -0.35, 9.45], [-2.97, -2.29, 10.21], [-4.63, -1.26, 10.89], [-3.12, -2.19, 12.27], [-4.78, -1.15, 12.95], [-6.43, -0.13, 13.67], [-4.86, -1.04, 15.03], [-5.03, -2.97, 15.73], [-3.34, -2.03, 16.36], [-5.73, 1.49, 6.56], [-2.55, -0.49, 7.42], [-4.23, 0.55, 8.08], [-2.78, -0.35, 9.45], [-4.45, 0.69, 10.21], [-6.11, 1.72, 10.89], [-4.6, 0.8, 12.27], [-1.45, -1.16, 12.95], [-3.09, -0.14, 13.7], [-1.49, -1.12, 15.05], [-6.59, -0.11, 15.77], [-4.86, 0.78, 16.49], [-9.43, -4.48, 6.56], [-4.03, 2.5, 7.42], [-0.9, 0.55, 8.08], [-4.26, 2.63, 9.45], [-1.12, 0.69, 10.21], [-2.78, 1.72, 10.89], [-8.29, -5.18, 12.27], [-9.95, -4.15, 12.94], [-11.59, -3.13, 13.66], [-9.98, -4.12, 15.04], [-3.14, -0.09, 15.82], [-8.42, -5.07, 16.4], [-6.1, -4.48, 6.56], [-7.73, -3.47, 7.42], [-9.41, -2.43, 8.08], [-7.95, -3.33, 9.45], [-9.63, -2.29, 10.21], [-6.48, -4.24, 10.89], [-9.78, -2.2, 12.27], [-6.63, -4.15, 12.94], [-8.26, -3.13, 13.67], [-6.68, -4.11, 15.04], [-11.6, -3.11, 15.76], [-9.88, -1.93, 16.5], [-7.08, -0.72, 27.99], [-4.67, -2.21, 28.0], [-5.1, -0.22, 26.05], [-2.7, -1.71, 26.1], [-7.08, -0.72, 24.12], [-5.54, 1.77, 24.12], [-5.11, -0.23, 22.19], [-2.7, -1.72, 22.18], [-7.08, -0.7, 20.25], [-5.54, 1.77, 20.24], [-5.06, -0.11, 18.28], [-2.74, -1.76, 18.28], [-6.22, -4.69, 27.99], [-8.62, -3.2, 28.0], [-9.05, -1.21, 26.05], [-6.64, -2.71, 26.1], [-6.21, -4.69, 24.12], [-4.67, -2.21, 24.12], [-9.05, -1.21, 22.19], [-6.64, -2.7, 22.18], [-6.21, -4.69, 20.3], [-4.69, -2.22, 20.18], [-9.16, -1.32, 18.28], [-6.65, -2.66, 18.27], [-3.14, 0.28, 27.99], [-5.54, 1.77, 28.0], [-8.18, -5.19, 26.05], [-10.59, -3.7, 26.1], [-3.13, 0.28, 24.12], [-8.62, -3.2, 24.12], [-8.18, -5.19, 22.19], [-10.59, -3.71, 22.18], [-3.13, 0.25, 20.27], [-8.61, -3.21, 20.23], [-8.17, -5.2, 18.29], [-10.56, -3.72, 18.36]], "relaxed_positions_A": [[-7.58, -1.49, 6.56], [-4.4, -3.47, 7.42], [-6.08, -2.43, 8.08], [-4.62, -3.33, 9.45], [-6.3, -2.29, 10.21], [-7.96, -1.26, 10.89], [-6.47, -2.18, 12.27], [-8.15, -1.14, 12.96], [-4.98, -3.11, 13.64], [-8.26, -1.11, 15.02], [-8.4, -3.06, 15.8], [-6.72, -2.05, 16.36], [-4.25, -1.49, 6.56], [-5.88, -0.49, 7.42], [-7.56, 0.55, 8.08], [-6.11, -0.35, 9.45], [-2.97, -2.29, 10.21], [-4.63, -1.26, 10.89], [-3.14, -2.18, 12.27], [-4.82, -1.13, 12.97], [-6.46, -0.11, 13.66], [-4.88, -1.03, 15.03], [-5.05, -2.95, 15.74], [-3.37, -2.01, 16.38], [-5.73, 1.49, 6.56], [-2.55, -0.49, 7.42], [-4.23, 0.55, 8.08], [-2.78, -0.35, 9.45], [-4.45, 0.69, 10.21], [-6.11, 1.72, 10.89], [-4.63, 0.81, 12.28], [-1.49, -1.13, 12.97], [-3.14, -0.12, 13.71], [-1.52, -1.1, 15.06], [-6.61, -0.11, 15.77], [-4.89, 0.81, 16.51], [-9.43, -4.48, 6.56], [-4.03, 2.5, 7.42], [-0.9, 0.55, 8.08], [-4.26, 2.63, 9.45], [-1.12, 0.69, 10.21], [-2.78, 1.72, 10.89], [-8.33, -5.15, 12.28], [-10.01, -4.11, 12.97], [-11.64, -3.1, 13.67], [-10.03, -4.1, 15.06], [-3.19, -0.06, 15.83], [-8.46, -5.05, 16.44], [-6.1, -4.48, 6.56], [-7.73, -3.47, 7.42], [-9.41, -2.43, 8.08], [-7.95, -3.33, 9.45], [-9.63, -2.29, 10.21], [-6.48, -4.24, 10.89], [-9.81, -2.18, 12.27], [-6.67, -4.12, 12.96], [-8.31, -3.1, 13.68], [-6.72, -4.09, 15.05], [-11.65, -3.08, 15.79], [-9.91, -1.9, 16.51], [-7.07, -0.72, 28.03], [-4.66, -2.21, 28.04], [-5.09, -0.23, 26.09], [-2.69, -1.72, 26.13], [-7.07, -0.72, 24.15], [-5.53, 1.76, 24.16], [-5.1, -0.24, 22.22], [-2.69, -1.72, 22.2], [-7.07, -0.69, 20.25], [-5.53, 1.77, 20.26], [-5.05, -0.12, 18.26], [-2.71, -1.75, 18.28], [-6.21, -4.7, 28.03], [-8.61, -3.21, 28.04], [-9.04, -1.22, 26.09], [-6.63, -2.71, 26.13], [-6.2, -4.7, 24.15], [-4.66, -2.21, 24.16], [-9.04, -1.21, 22.23], [-6.63, -2.7, 22.21], [-6.2, -4.69, 20.33], [-4.68, -2.22, 20.2], [-9.16, -1.33, 18.27], [-6.64, -2.69, 18.29], [-3.13, 0.27, 28.03], [-5.53, 1.76, 28.04], [-8.17, -5.2, 26.09], [-10.58, -3.7, 26.13], [-3.12, 0.27, 24.15], [-8.61, -3.21, 24.16], [-8.18, -5.19, 22.23], [-10.58, -3.71, 22.21], [-3.13, 0.23, 20.28], [-8.61, -3.21, 20.26], [-8.16, -5.17, 18.3], [-10.57, -3.72, 18.39]], "largest_force_eV_per_A": 0.022}, "run_times": ["structure search with the learned potential PET-MAD and D3 (96 atoms): 139 s on 16 vCPUs (AMD EPYC).", "r²SCAN+rVV10 relaxation of a slab in our DFT code, 3 runs (36 to 96 atoms): 30 to 172 s each on 16 vCPUs (Intel Xeon).", "r²SCAN+rVV10 single point of a slab in our DFT code, 3 runs (36 to 96 atoms): 40 to 102 s each on 16 vCPUs (Intel Xeon)."]}